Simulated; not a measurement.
{"formula": "Mn2Ga5", "space_group": "P4/mbm", "property": "optical response and colour of a metal", "method": {"name": "r²SCAN", "program": "dft", "known_error": "In our tests on 21 metals, its reflectance near 633 nm missed the measured one by 4 percentage points in the median, but by 19 to 28 in copper, TiN and AuAl₂, and in an earlier test by 38 in VN."}, "notes": ["The spectrum is that of independent particles, without local fields or spin–orbit coupling. The free electrons' damping isn't calculated, but taken as 0.1 eV. The transitions between bands are smeared by 0.1 eV, and their lifetimes, which would smooth peaks and dips, are left out.", "A reflectance is a flat surface's at normal incidence, and the colour is that of its mirror reflection in daylight. They and ε are means over polarisations. The film is free-standing and has that mean ε, and the sunlight is AM1.5G. The sphere is far smaller than the wavelength, and a value for a range is a mean over photon energy. The dip is the lowest clear local minimum from 390 to 750 nm, and its place is only rough.", "These are the figures of the magnetic order that is given, and can change much with that order. The plasma energy and colour can be far off if the moments are false.", "The lowest plasmon is taken as the first energy at which ε₁ rises through zero with an ε₂ under 2, or under 5 if that zero is sharp. The strongest peak of energy loss can lie far higher. Over 8 eV ε₁ often grazes zero, so the plasmon can be many eV wide, and another zero could have counted. Its energy hasn't been tested against measurement.", "The remaining notes are on the crystal's structure and ground state.", "r²SCAN can give a metal moments that are too large, or that the real one lacks, and can choose the wrong order."], "caution": "The crystal's structure or ground state is in some doubt; see the notes after the results.", "values": {"unscreened_plasma_energy_of_free_electrons_eV": 3.56, "least_unscreened_plasma_energy_over_polarisations_eV": 3.33, "polarisation_of_plasmon_and_onset": "along c", "lowest_plasmon_eV": 15.46, "interband_onset_eV": null, "reflectance_percent": {"450 nm": 50, "550 nm": 57, "633 nm": 61, "650 nm": 61}, "permittivity_at_633_nm": {"ε1": -5.6, "ε2": 26}, "dip_in_reflectance": {"wavelength_nm": 420, "reflectance_percent": 48}, "interband_ε2": {"0.5 eV": 94, "0.75 eV": 67, "1 eV": 53, "1.25 eV": 40, "1.5 eV": 33, "2 eV": 24, "3 eV": 15, "5 eV": 13}, "plasmonic_quality_−ε1/ε2_at_633_nm": 0.22, "colour_CIELAB": {"L*": 80, "a*": 0, "b*": 7, "C*": 7}, "sunlight_absorbed_by_an_opaque_piece_percent": 38, "daylight_through_a_10_nm_film_percent": 21, "width_of_hyperbolic_range_eV": 0.0, "absorption_of_a_small_sphere_in_water_um2_per_um3": {"400 to 700 nm": 13, "700 to 1350 nm": 4.2}, "mean_interband_ε2_from_800_to_2500_nm": 55}, "structure": {"cell": {"a": 8.781, "c": 2.696}, "sites": [["Mn", "4g", 0.1793, 0.6793, 0], ["Ga", "2c", 0, 0.5, 0.5], ["Ga", "8j", 0.0639, 0.2064, 0.5]], "relaxed_in": "r²SCAN", "starting_structure": "a measured one from the Crystallography Open Database"}, "ground_state": {"method": "r²SCAN", "program": "dft", "energy_above_hull_meV_per_atom": 18, "magnetic_order": "ferromagnetic", "kind_of_order_is_decided_in_this_method": false}, "notes_on_the_results": {"notes": ["The free electrons' plasma energy is 3.56 eV (3.3 across c and 4.0 along c). The plasmon is given for light polarised along c, where the crystal conducts best. That polarisation's ε₁ first rises through zero at 1.63 eV, but with an ε₂ of 19 that is too damped to count as a plasmon. The lowest zero that is sharp, or has little loss, is the plasmon at 15.46 eV.", "Up to 8 eV, the mean ε₂ of the transitions between bands has a local peak of 18 at 3.2 eV. For light polarised along c, the ε₂ of the transitions between bands is already over 1 at 0.3 eV, the lowest energy that is looked at, so no onset is given. A clear window, in which it stays under 1 just above the plasmon, is looked for only where the plasmon lies under 5 eV.", "At 633 nm, by axis, ε is −8.7 + 29i across c and 0.54 + 19i along c. Depending on the polarisation, it reflects 65% across c and 53% along c, a contrast of 13 points by the unrounded values.", "The absorption of a small sphere of it in water has no strong, clear peak between 0.5 and 5 eV, but rises to 40 μm² per μm³ by 5 eV. The sphere's plasmon needs ε₁ near −3.5 and a small ε₂.", "From 1.64 eV to 3.50 eV, ε₁ is negative for one polarisation and positive for another, and that is the widest of several such stretches. But to count as hyperbolic it has to be larger in size than ε₂ in both, and no such range is 0.05 eV wide. Within that stretch it comes nearest at 2.53 eV, where ε is −5.6 + 18i across c and 4.2 + 13i along c.", "The remaining notes are on the crystal's structure and ground state.", "The magnetic order is undecided, since the lowest states are too close to rank with confidence."]}, "run_times": {"this_property": ["r²SCAN single point with independent-particle optics (14 atoms, 416 k-points, 84 empty bands, spin-polarised): 40 min on 16 vCPUs (AMD EPYC)."]}}